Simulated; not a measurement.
{"formula": "YOF", "space_group": "Pnma", "property": "surface energy and band edges", "of": {"face": "(1 0 0)", "termination": "F, with Y at 1.37 Å beneath it as cut"}, "method": {"name": "r²SCAN on a slab, with HSE06 for the band edges that are marked so", "program": "dft", "known_error": "In our tests on ten faces, ionisation energies were on average 0.4 eV off in HSE06 and 0.8 in r²SCAN, and up to 1.1 and 1.7 too low (MgO), and seven faces' affinities 0.3 and 0.4 eV off on average, and up to 0.9 and 1.2; the surface energy is untested."}, "notes": ["Those differ slightly, which adds to the error of any difference between the runs, and can by itself fail a check.", "The band edges are the crystal's own, and leave out the face's states in the gap.", "The cut breaks 13.3 Y–F (2.34 Å) bonds per nm², for the two new faces together.", "The slab is bare and stoichiometric. A learned potential (PET-OMat) chose its cut and starting positions, from which r²SCAN relaxed it, with its middle held. A reconstruction may have been missed.", "The remaining notes are on the crystal's structure and ground state.", "The gap in r²SCAN is typically 20 to 30% too narrow, by our tests."], "values": {"surface_energy_J_per_m2": 0.66, "ionisation_energy_eV": 7.26, "electron_affinity_eV": 1.64, "ionisation_energy_hse06_eV": 8.01, "electron_affinity_hse06_eV": 1.35, "gap_at_face_eV": 5.38, "empty_surface_states_below_conduction_bottom_eV": 0.25, "tensile_surface_stress_averaged_over_directions_N_per_m": 0.8, "outer_atoms_move_out_from_slab_middle_A": {"F": -0.06}}, "structure": {"cell": {"a": 10.961, "b": 3.697, "c": 4.064}, "sites": [["Y", "4c", 0.1014, 0.25, 0.2467], ["O", "4c", 0.0165, 0.25, 0.7449], ["F", "4c", 0.2736, 0.25, 0.5884]], "relaxed_in": "r²SCAN", "starting_structure": "a calculated one from the Alexandria database", "slab": {"atoms": 24, "thickness_A": 21.9, "surface_cell": {"a": 3.7, "b": 4.06, "gamma": 90.0}}}, "ground_state": {"method": "r²SCAN", "program": "dft", "energy_above_hull_meV_per_atom": 19, "magnetic_order": "none"}, "notes_on_the_results": {"notes": ["The remaining notes are on the crystal's structure and ground state.", "The crystal lies 19 meV per atom above another structure of this formula, a measured one (COD 2106385) in space group R-3m."]}, "run_times": {"this_property": ["The learned potential PET-OMat, first guess at the structure, which DFT may not use (12 atoms): 12 s on 4 vCPUs (Intel Xeon).", "The learned potential PET-OMat, screening and relaxations of candidate slabs, 3 runs (at most 128 atoms): from 83 s (1 face) to 3.7 min (14 faces) on 16 vCPUs, summing to 6.8 min.", "r²SCAN relaxation in a fixed cell (12 atoms, 20 k-points, cell with vacuum, 4 steps): 16 s on 4 vCPUs (AMD EPYC).", "r²SCAN relaxation in a fixed cell, 6 runs (cell with vacuum): from 15 s (24 atoms, 20 k-points, 6 steps) to 25 s (60 atoms, 10 k-points, 7 steps) on 16 vCPUs (AMD EPYC), summing to 2.0 min.", "r²SCAN single point, 8 runs: from 7 s (12 atoms, 90 k-points) to 35 s (24 atoms, 30 k-points, cell with vacuum) on 4 vCPUs (AMD EPYC), summing to 2.2 min.", "r²SCAN single point, 5 runs (12 k-points, cell with vacuum): from 11 s (36 atoms) to 24 s (60 atoms) on 16 vCPUs (AMD EPYC), summing to 94 s.", "r²SCAN single point with band energies, 3 runs (cell with vacuum): from 26 s (24 atoms, 30 k-points, bands at 39 k-points) to 44 s (60 atoms, 12 k-points, bands at 21 k-points) on 16 vCPUs (AMD EPYC), summing to 1.7 min.", "r²SCAN single point with band energies, 2 runs (12 atoms, bands at 1 k-point): 7 s (36 k-points) and 8 s (50 k-points) on 4 vCPUs (AMD EPYC).", "HSE06 single point (12 atoms, 36 k-points): 9 s on 16 vCPUs (AMD EPYC).", "HSE06 single point, 3 runs (cell with vacuum): from 27 s (12 atoms, 12 k-points) to 14 min (36 atoms, 8 k-points) on 16 vCPUs (AMD EPYC), summing to 27 min.", "Together these used 11 vCPU-hours.", "These runs were for 4 cuts of its faces together."]}}